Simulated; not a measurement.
{"formula": "AgNO3", "space_group": "R3m", "property": "second-order optical susceptibility", "method": {"name": "r²SCAN perturbation theory to third order, for the electrons at low frequency with the ions held", "program": "The DFT code, with our own scripts for the figures over directions", "known_error": "In our tests on 17 crystals with gaps over 1.5 eV in r²SCAN, a main entry was typically 15% from the one measured with infrared light and at worst 3 times it, in NaNO₂, and small entries were far rougher."}, "notes": ["The response has local fields but no excitons, and keeps r²SCAN's own gap, which is about 2.1 eV on its k-mesh, though a mesh can miss the band edges.", "d is half of χ⁽²⁾, in Voigt's notation with x along a and z along c. Symmetry, and Kleinman's at low frequency, gives the entries that aren't listed, and all change sign in the inverted crystal.", "A powder's d is Kurtz and Perry's root mean square over orientations, which ignores phase matching. The largest d is a size, without its sign.", "Miller's ratio is the powder's d over the cube of the mean linear susceptibility.", "The remaining notes are on the crystal's structure and ground state.", "A real form can lie above another if it is made at high pressure or temperature. DFT can also misrank two forms, as r²SCAN puts rutile above anatase, and hcp Co above bcc.", "r²SCAN puts Cu's and Ag's filled d levels too high, so such a compound's gap is typically 0.8 to 1.5 eV too narrow, and can close."], "caution": "Some of these results are doubtful; see the notes after them.", "structure": {"cell": {"a": 5.087, "c": 8.172}, "sites": [["Ag", "3a", 0, 0, 0], ["N", "3a", 0, 0, 0.4203], ["O", "9b", 0.1423, 0.8577, 0.4179]], "relaxed_in": "r²SCAN", "starting_structure": "a calculated one from the Materials Project"}, "values": {"powder_d_pm_per_V": 5.87, "largest_d_with_pump_and_harmonic_polarised_alike_pm_per_V": 8.79, "light_polarised_for_that_d": "at θ = 70° from z and φ = −30° from x", "d_pm_per_V": {"d22": 6.99, "d31": 3.25, "d33": 1.06}, "refractive_indices_for_light_polarised": {"across c": 1.919, "along c": 1.588}, "miller_ratio_pm_per_V": 0.486}, "measured": ["Measured on AgNO3 (Pbca): refractive index 1.744 (293 K).", "Measured on AgNO3 (Pbca): refractive index 1.729 (at 589 nm)."], "ground_state": {"method": "r²SCAN", "program": "dft", "energy_above_hull_meV_per_atom": 24, "magnetic_order": "none"}, "notes_on_the_results": {"notes": ["A vibration at Γ is imaginary, at 132i cm⁻¹, so in r²SCAN the crystal would distort, unless zero-point motion or heat holds it. The values are for the structure as it stands.", "The remaining notes are on the crystal's structure and ground state.", "The crystal lies 24 meV per atom above another structure of this formula, one from the Materials Project in space group Pbca."]}, "run_times": {"this_property": ["r²SCAN DFPT Raman tensors and χ⁽²⁾ with their ground state (5 atoms, 6×6×6 k-mesh, further k-points of its own for the field's response): 17 s on 16 vCPUs (AMD EPYC)."]}}